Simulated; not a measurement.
{"formula": "PrPt", "space_group": "Pnma", "property": "relaxed structure and ground state", "method": {"name": "AM05", "program": "VASP 6.6.1", "in_general": "The crystal is relaxed with density functional theory in VASP, a plane-wave PAW code, using AM05, a GGA functional, with spin. DFT starts from a learned potential's guess (PET-MAD or PET-OMat) where that lies near the starting structure, and from the starting structure too where the guess goes far. A few collinear magnetic orders are tried wherever a moment survives, and the relaxation keeps the starting symmetry unless such an order lowers it. All this is at 0 K, for perfectly ordered crystals, without zero-point energy, spin–orbit coupling, a Hubbard U or long-range dispersion forces. VASP gives the energies, forces and stresses, and our own optimiser moves the atoms and the cell, with the stress corrected for the finite cutoff.", "caveats": ["Holding 4f in the core can leave false steps in formation energy against La and Lu, which keep it in the valence. We haven't measured them in AM05. A frozen 4f shell overstates the lanthanides' contraction. In our r²SCAN tests against measured cells, insulators' volumes were typically 2% too large with Pr or Nd and 1 to 2% too small with Dy to Tm, against 0.5% too large with Y, La or Lu.", "Our PAW files hold the 4f electrons of Pr in the core, as those of a trivalent ion, so its 4f moments and levels are left out unless a method treats that shell by name."]}, "notes": ["Pr is calculated as trivalent, with its 4f electrons held in the core, so their moment and levels are left out.", "Holding 4f in the core can leave false steps in formation energy against La and Lu, which keep it in the valence. We haven't measured them in AM05. A frozen 4f shell overstates the lanthanides' contraction. In our r²SCAN tests against measured cells, insulators' volumes were typically 2% too large with Pr or Nd and 1 to 2% too small with Dy to Tm, against 0.5% too large with Y, La or Lu."], "values": {"volume_Å3_per_atom": 23.72, "density_g_per_cm3": 11.76, "formation_energy_eV_per_atom": -1.026, "band_gap_eV": 0.0, "magnetic_order_without_4f_moments": "none"}, "structure": {"cell": {"a": 7.302, "b": 4.573, "c": 5.682}, "sites": [["Pr", "4c", 0.1821, 0.25, 0.1381], ["Pt", "4c", 0.0428, 0.25, 0.65]], "relaxed_in": "AM05", "starting_structure": "a calculated one from the Materials Project", "before_relaxation": {"space_group": "Pnma", "cell": {"a": 7.418, "b": 4.619, "c": 5.744}, "sites": [["Pr", "4c", 0.1831, 0.25, 0.1381], ["Pt", "4c", 0.0444, 0.25, 0.6525]]}}, "notes_on_the_results": {"notes": ["Relaxed PrPt: space group Pnma, 8 atoms in the primitive cell, 23.72 Å³ per atom, 11.76 g/cm³", "Neighbours: Pr has 7 Pt at 2.95 to 3.10 Å and 8 Pr (4 at 3.78, 2 at 3.84 and 2 at 3.87 Å). Pt has 2 Pt at 2.92 Å and 7 Pr at 2.95 to 3.10 Å.", "Formation energy: −1.026 eV per atom, from double hcp Pr (space group P6_3/mmc) and fcc Pt (space group Fm-3m).", "Magnetism: no moments. No lower state came from starting with parallel spins. Pr's 4f moment is left out, since its 4f electrons are held in the core.", "Band gap (AM05): none, so it is a metal. The density of states at the Fermi level, averaged over about 0.1 eV, is 0.53 per eV per atom."]}, "run_times": {"this_calculation": ["VASP, AM05 single point, 4 runs (8 atoms): from 34 s (120 k-points, light settings) to 85 s (240 k-points) on 16 vCPUs (AMD EPYC), summing to 3.5 min.", "The learned potential PET-OMat, finite-difference Hessian to precondition DFT's relaxation, 2 runs (8 atoms): 9 to 11 s each on 4 vCPUs (Intel Xeon).", "VASP, AM05 relaxation, 2 runs (8 atoms): 3.1 min (96 k-points, 5 steps) and 3.9 min (240 k-points, 3 steps) on 16 vCPUs (AMD EPYC).", "VASP, AM05 single point with band energies (8 atoms, 240 k-points, bands at 138 k-points): 2.4 min on 16 vCPUs (AMD EPYC).", "Together these used 3.5 vCPU-hours."]}}